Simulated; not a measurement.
{"formula": "Nb4CrSi3", "space_group": "I4/mcm", "property": "barrier to an atom's migration", "of": {"atom": "Nb", "mechanism": "interstitial", "path": "the easiest"}, "method": {"name": "a search for hops in the learned potential PET-OMat, which gave no path to be calculated in r²SCAN", "program": "UPET 0.3.1 and ASE 3.30", "known_error": "For self-interstitials in our tests, plain r²SCAN was within 0.06 eV of the measured barrier in four pure metals, and 0.8 eV above it in platinum."}, "notes": ["The search ran in the learned potential PET-OMat, in a supercell of 64 atoms that repeats every 9.9 Å, with the crystal's lattice held. The interstitial and its saddles were then relaxed again in a cell of 256 atoms (17.2 Å), whose energies are given.", "Within one search, any second potential only recalculates the energies, with no atom moved, and its figures aren't given here.", "The remaining notes are on the crystal's structure and ground state.", "r²SCAN puts the magnetic metals Cr, Fe and Co too low in energy beside many of their compounds, so one that has been made can seem unstable, most of all where that element is among its competing phases.", "r²SCAN can give a metal moments that are too large, or that the real one lacks, and can choose the wrong order."], "values": {"barrier_eV": null}, "structure": {"cell": {"a": 9.96, "c": 4.938}, "sites": [["Nb", "16k", 0.0808, 0.2186, 0], ["Cr", "4b", 0, 0.5, 0.25], ["Si", "4a", 0, 0, 0.25], ["Si", "8h", 0.1566, 0.6566, 0]], "relaxed_in": "r²SCAN", "starting_structure": "a calculated one from the Materials Project"}, "ground_state": {"method": "r²SCAN", "program": "dft", "energy_above_hull_meV_per_atom": 2, "magnetic_order": "antiferromagnetic"}, "notes_on_the_results": {"notes": ["No barrier is given, since in the learned potential PET-OMat the extra Nb takes a site of Cr and pushes that atom out, which would then move on in its place.", "The interstitial can rest in several forms. The lowest turned up only along one of the paths, and is at (0.00, 0.50, 0.25), with 4 Si at 2.60 Å and 3 Cr at 2.61 to 2.74 Å (1 atom of Cr has moved 2.8 Å). Form A, which is 2.47 eV higher, is at (0.46, 0.04, 0.23), with 2 Cr at 2.17 to 2.53 Å and 3 Si at 2.42 to 2.63 Å (1 atom of Cr has moved 1.6 Å). Form B, which is 3.15 eV higher, is at (0.31, 0.19, 0.05), with 1 Si at 2.38 Å, 6 Nb at 2.54 to 2.88 Å and 1 Cr at 2.82 Å (2 atoms of Cr and Si have moved up to 1.8 Å).", "Energies are counted from the interstitial's lowest form. The interstitial's lowest hops are one from form A to form A, of 1.11 Å along ⟨110⟩, with its saddle at 2.86 eV; one from form A to form A, of 0.81 Å along ⟨201⟩, at 3.87 eV; one from form B to form B, of 2.54 Å, at 3.94 eV; one from form A to form B, in which 2 atoms move together, by 2.79 and 2.30 Å, at 4.00 eV; one from form A to form A, of 2.51 Å, at 4.14 eV. Of 11 candidate hops, all were followed to a saddle, and 1 of those proved to be several hops in a row.", "As the potential relaxes them, without DFT, the hops that it followed to a saddle cross the crystal along c at 3.94 eV, which fails a check and may be far off. That figure doesn't count as a value. As the potential relaxes it, a form of the interstitial has equivalent places 0.5 Å apart, which the search counts as one. No saddle was sought for the step between them, so if the path needs that step, the barrier may be higher. Every barrier, place, length and energy here, but the perfect crystal's, comes from structures that the learned potential relaxed and DFT didn't."]}, "run_times": {"this_property": ["The learned potential PET-OMat, relaxations and nudged elastic bands for an interstitial's hops, then single points of the smaller cell in MACE-MPA-0 (65 atoms, at least 11 paths, minima and saddles relaxed again with 257 atoms): 3.5 h on 16 vCPUs (AMD EPYC)."]}}